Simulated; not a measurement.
{"film": "amorphous In–Ga–Zn oxide (In:Ga:Zn = 10:1:1)", "defect": "one added H", "method": "Plane-wave PAW DFT in VASP 6.6.1, with the potentials In_d, Ga_d_GW, Zn, O and H, at 450 eV, in a periodic amorphous cell of about 72 metal atoms, made self-consistent at the one k-point (¼, ¼, ¼). Each run begins with a rough one in PBEsol, which in a charged cell gives a BRMIX warning, as it starts from neutral atoms. Every run is a single point at a structure that r²SCAN relaxed in our DFT code, in a cell that a learned potential had quenched. A defect's structure is a minimum from a search about one site. It needn't be the lowest there, nor its charge the stable one. The cell has one defect for about 100 O, and a uniform background cancels any charge. Its O are matched to the perfect film's by the least movement, which also names any vacant site, and a distance from the defect is from the nearest of that site and its H. r²SCAN and LAK are meta-GGAs, and HSE06 is a screened hybrid. A quadrupole coupling, as NMR sees it, is C_Q = eQV_zz/h, where V_zz is the largest principal value in size of the electric field gradient at the nucleus, with the atoms at rest and no spin. η is that tensor's asymmetry, from 0 to 1, and near 1 the sign of C_Q means little. Q is 2.85783 for ²H, −25.58 for ¹⁷O, 772 for ¹¹⁵In, 107 for ⁷¹Ga and 122 for ⁶⁷Zn, in mb (Pyykkö, Mol. Phys. 116, 1328, 2018), the last good to 8%. The cores are frozen, so their polarisation is left out. The atoms described are any H, any hydroxyl's O, the nearest metal to any H on metal and, where electrons are trapped, the nearby metal or pair of metals whose spheres gain most s electrons in r²SCAN. Beside an H, those must also match the metals that hold the electrons in our DFT code. If that leaves no O or no metal, the most changed one is added, which is that within 4 Å whose 1s level the defect moves most, up or down. In, Ga and Zn count as bonded to O within 2.65, 2.35 and 2.5 Å, and to H within 2.45, 2.2 and 2.25, and H to O within 1.3.", "film's_making": "The film is modelled by 7 cubic, periodic and stoichiometric cells of 177 atoms, with no surface and no hydrogen of their own. A learned potential cooled each from a melt, at 30 K/ps from 1,900 to 700 K, at no pressure. Most compositions were cooled more slowly, but those like this one then tend to crystallise. 1 more of this film's cells was dropped for beginning to crystallise. r²SCAN relaxed the cells to zero pressure, though a cube keeps a shear stress of about 1 GPa, and aged them: it put a vacancy (neutral, and +2) or a proton at each O, or a hydride beside each metal atom, relaxed, undid that and relaxed again, and kept any form that was over 0.04 eV lower with no O–O or metal–metal bond. A wider search can still find lower ones. A sputtered or ALD film isn't made so, and its structure may differ.", "known_errors": "Against PySCF's r²SCAN with all electrons in 11 small molecules, the gradients at In, Ga and Zn were on average 10 to 12% too small with the usual potentials, and 2 to 4% with semicore ones, which free the next s and p shells. With either they were about 4% too small at O, and 3% too large at H. In four cells of amorphous InGaZnO₄, semicore potentials raised In's by 10%, Ga's by 9% and Zn's by 4%. No value here is corrected for that. In five defects' cells with the usual potentials, a cutoff of 600 eV or four k-points moved an element's in r²SCAN by under 1% on average. No larger cell was tried, and no second code has repeated a film.", "lab_check": "Against seven measured couplings of Zn, Ga and O in crystalline oxides and hydroxides, r²SCAN's median miss was 20%, which misses our bar of 15%, LAK's 20% and HSE06's 18%. r²SCAN's were 20 to 26% too small at three Ga, 43% at the one Zn, and up to 17% too large at three O. With semicore potentials, which we tried afterwards, its median miss was 18%. We found none at In or H, or in a film.", "series": "Quadrupole couplings: added H atoms in amorphous In–Ga–Zn oxide (In:Ga:Zn = 10:1:1)", "cell": {"name": "cell 2, site 77", "atoms_with_no_defect": "In60 Ga6 Zn6 O105", "side_Å": 13.31, "film's_density_g/cm³": 6.57}, "charge": "−1", "hydrogen_is": "a hydroxyl", "atoms_within_4_Å_of_the_defect_or_described_below,_by_their_numbers_in_this_cell,_xyz_in_Å": "H 177: 0.00 0.00 0.00; O 169: -0.20 0.05 -0.95; O 77: 0.25 1.62 1.13; O 92: -0.49 -1.39 1.64; Ga 65: -1.50 -1.81 0.12; In 6: 0.94 1.93 -1.08; Zn 69: -0.38 0.41 2.56; O 157: 2.37 0.25 -1.15; O 110: -2.70 -0.49 -0.17; In 15: 0.96 -1.28 -2.24; O 136: -0.24 -2.61 -1.04; In 51: -2.30 0.56 -1.99; O 98: -0.88 2.05 -2.47; Ga 60: 0.85 -2.61 2.10; In 53: 3.42 -0.38 0.57; Ga 64: 1.72 2.51 1.92; O 97: -1.09 -0.53 -3.46; O 86: 2.43 -2.53 1.09; O 74: -2.29 0.70 2.93; O 113: 2.40 2.95 0.23; In 59: -3.57 1.00 1.11; In 12: -0.95 3.71 1.02; In 45: 2.80 -0.50 3.41", "about_this_form": ["A wider search in r²SCAN has since found a lower form at this site and charge.", "Its H is bonded as at charge +1, and metals nearby trap the two further electrons. Except in Ga-rich films with no In, such forms nearly always lie over their site's form at +1 in HSE06, even with the Fermi level at the conduction edge.", "The film doesn't go back once this defect is undone, so its changes include a lasting rearrangement."], "nuclei": [{"nucleus": "²H of atom 177", "is": "a hydroxyl's H", "neighbours_(and_how_many_O_each_metal_has)": "nearest O at 0.971 and 2.00 Å; its O has In at 2.19 Å (6 O), In at 2.19 Å (7 O), In at 2.40 Å (6 O)", "C_Q_MHz": {"r²SCAN": 0.272, "LAK": 0.272, "HSE06": 0.275}, "η": {"r²SCAN": 0.06, "LAK": 0.06, "HSE06": 0.06}}, {"nucleus": "¹⁷O of atom 169", "is": "a hydroxyl's O", "neighbours_(and_how_many_O_each_metal_has)": "In at 2.19 Å (6 O), In at 2.19 Å (7 O), In at 2.40 Å (6 O); H at 0.971 Å", "from_the_defect_Å": 0.97, "in_the_perfect_film": "Zn at 1.97 Å (4 O), In at 2.13 Å (6 O), Ga at 2.15 Å (5 O), In at 2.21 Å (5 O)", "moved_from_there_Å": 2.49, "in_the_perfect_film_in_r²SCAN": {"C_Q_MHz": -3.12, "η": 0.81}, "C_Q_MHz": {"r²SCAN": -6.35, "LAK": -6.68, "HSE06": -6.29}, "η": {"r²SCAN": 0.18, "LAK": 0.15, "HSE06": 0.2}}, {"nucleus": "¹¹⁵In of atom 45", "is": "a metal with a share of the trapped electrons", "neighbours": "O at 2.13, 2.15, 2.18 and 2.59 Å; nearest metal In at 2.91 Å", "from_the_defect_Å": 4.44, "in_the_perfect_film": "O at 2.05, 2.08, 2.09, 2.10 and 2.33 Å; nearest metal Ga at 3.10 Å", "moved_from_there_Å": 0.38, "s_electrons_gained_in_r²SCAN": 0.13, "in_the_perfect_film_in_r²SCAN": {"C_Q_MHz": -159, "η": 0.82}, "C_Q_MHz": {"r²SCAN": -247, "LAK": -267, "HSE06": -266}, "η": {"r²SCAN": 0.36, "LAK": 0.32, "HSE06": 0.35}}, {"nucleus": "¹¹⁵In of atom 53", "is": "a metal with a share of the trapped electrons", "neighbours": "O at 2.08, 2.11, 2.21 and 2.42 Å; nearest metal In at 2.91 Å", "from_the_defect_Å": 3.49, "in_the_perfect_film": "O at 2.08, 2.13, 2.13, 2.19 and 2.29 Å; nearest metal In at 3.36 Å", "moved_from_there_Å": 0.3, "s_electrons_gained_in_r²SCAN": 0.1, "in_the_perfect_film_in_r²SCAN": {"C_Q_MHz": 126, "η": 0.67}, "C_Q_MHz": {"r²SCAN": 113, "LAK": -122, "HSE06": -124}, "η": {"r²SCAN": 1.0, "LAK": 0.9, "HSE06": 0.96}}], "other_atoms_within_4_Å": {"columns": "the atom (and its neighbours), its distance from the defect in Å, C_Q in MHz in the perfect film in r²SCAN, the same here in r²SCAN, LAK and HSE06, and η here in r²SCAN", "rows": ["O 77 (In2GaZn, was In2Ga) 2.00 4.91 2.92 2.83 2.93 0.71", "O 92 (Ga2Zn) 2.21 4.25 4.43 4.14 4.60 0.27", "Ga 65 (4 O) 2.35 -14.7 19.1 19.2 19.7 0.88", "In 6 (7 O, was 6 O) 2.40 151 95 94 97 0.78", "Zn 69 (4 O) 2.62 -5.7 10.5 10.7 10.7 0.35", "O 157 (In4) 2.65 -2.63 -3.17 -2.99 -3.26 0.26", "O 110 (In2Ga) 2.75 5.47 5.40 5.05 5.61 0.39", "In 15 (6 O) 2.75 -244 251 248 267 0.59", "O 136 (In3Ga, was In2Ga) 2.82 2.61 2.70 2.48 2.88 0.70", "In 51 (6 O, was 5 O) 3.09 183 -174 -171 -184 0.58", "O 98 (In4) 3.33 1.96 1.65 1.49 1.72 0.69", "Ga 60 (4 O) 3.46 16.6 -16.6 -16.6 -17.3 0.99", "Ga 64 (4 O, was 5 O) 3.60 15.2 22.4 22.7 23.1 0.81", "O 97 (In4) 3.66 2.78 2.75 2.53 2.90 0.43", "O 86 (In3Ga) 3.67 -2.03 -1.84 -1.80 -1.98 0.38", "O 74 (In3Zn) 3.79 -1.30 -0.94 -0.87 -1.03 0.46", "O 113 (In3Ga) 3.81 -1.67 -2.16 -2.12 -2.12 0.46", "In 59 (6 O) 3.87 -140 -156 -154 -166 0.36", "In 12 (5 O) 3.96 264 245 241 258 0.69"]}, "run_times": ["r²SCAN ground state, with core levels and field gradients, in VASP, 2 runs (177 to 178 atoms): 630 to 861 s each on 16 vCPUs (AMD EPYC, Intel Xeon).", "LAK ground state, with core levels and field gradients, in VASP (178 atoms): 919 s on 16 vCPUs (AMD EPYC).", "HSE06 ground state, with core levels and field gradients, in VASP (178 atoms): 3,838 s on 16 vCPUs (AMD EPYC)."]}